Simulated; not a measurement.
{"formula": "Mn2Rh4Ir3", "space_group": "C2/m", "property": "electric field gradients and quadrupole couplings", "method": {"name": "r²SCAN", "program": "dft", "known_error": "These runs use the DFT code's usual PAW data, as the ground state did."}, "notes": ["The gradients are for atoms at rest. Vzz is the tensor's principal value of largest size. A coupling is the size of eQVzz/h, for the isotope's tabulated quadrupole moment Q (Stone, IAEA, INDC(NDS)-0833, 2021). A site's number counts its element's sites in the structure's order.", "Spin–orbit coupling is left out, which can move the gradients at and beside Ir. In our tests it moved some heavy elements' by next to nothing, and Bi's in Bi₂Se₃ by over half.", "The gradients are those of the magnetic state, whose order, uneven filling of the orbitals or slight distortion can give a site a gradient or an asymmetry that the structure's symmetry forbids. Where it makes a site's atoms differ, the largest is given. An NQR line leaves out the hyperfine field of that order, which would split it.", "The remaining notes are on the crystal's structure and ground state.", "r²SCAN can give a metal moments that are too large, or that the real one lacks, and can choose the wrong order."], "caution": "Some of these results are doubtful; see the notes after them.", "values": {"sites": {"Mn": {"Vzz_1e21_V_per_m2": -0.57, "asymmetry": 0.11, "isotope": "55Mn", "quadrupole_coupling_size_MHz": 4.56, "highest_NQR_line_MHz": 1.37}, "Rh1": {"Vzz_1e21_V_per_m2": 0.86, "asymmetry": 0.94}, "Rh2": {"Vzz_1e21_V_per_m2": 1.89, "asymmetry": 0.39}, "Ir1": {"Vzz_1e21_V_per_m2": -5.84, "asymmetry": 0.23, "Vzz_axis": "at 17° to its shortest bond (to Rh)", "isotope": "191Ir", "quadrupole_coupling_size_MHz": 115, "highest_NQR_line_MHz": 58.2}, "Ir2": {"Vzz_1e21_V_per_m2": 2.61, "asymmetry": 0.55, "Vzz_axis": "at 46° to its shortest bond (to Ir)", "isotope": "191Ir", "quadrupole_coupling_size_MHz": 51.5, "highest_NQR_line_MHz": 27.0}}}, "structure": {"cell": {"a": 8.518, "b": 3.817, "c": 8.071, "beta": 108.54}, "sites": [["Mn", "4i", 0.3346, 0, 0.779], ["Rh", "4i", -0.0017, 0, 0.3306], ["Rh", "4i", 0.3341, 0, 0.1108], ["Ir", "2a", 0, 0, 0], ["Ir", "4i", 0.3351, 0, 0.4492]], "relaxed_in": "r²SCAN", "starting_structure": "a calculated one from the Alexandria database"}, "ground_state": {"method": "r²SCAN", "program": "dft", "energy_above_hull_meV_per_atom": 8, "magnetic_order": "antiferromagnetic"}, "notes_on_the_results": {"notes": ["By Löwdin's projections in the DFT code, Ir1's d orbitals hold 7.92 electrons, and dxy + dx²−y² − (dxz + dyz)/2 − dz² is +0.03, with z along the axis of Vzz; Ir2's d orbitals hold 7.91 electrons, and dxy + dx²−y² − (dxz + dyz)/2 − dz² is −0.05, with z along the axis of Vzz. These counts move charge from anions to cations, so they compare only between sites with like neighbours, and to about 0.03 electron. A positive imbalance makes Vzz more positive, but uneven p orbitals, which aren't counted, often outweigh it.", "The gradient at Ir1 and Ir2 is less sure than the known error says.", "At Mn, Rh1 and Rh2, a coarser mesh of k-points may change the gradient by up to a quarter, or by 0.04 × 10²¹ V/m² where it is small.", "Where the asymmetry is near 1, Vzz's sign and axis say little."]}, "run_times": {"this_property": ["r²SCAN single point with electric field gradients (18 atoms, 784 k-points, spin-polarised): 7.0 min on 16 vCPUs (Intel Xeon).", "r²SCAN single point with electric field gradients on a coarser k-mesh as a check (18 atoms, 350 k-points, spin-polarised): 67 s on 16 vCPUs (Intel Xeon).", "r²SCAN single point (18 atoms, 350 k-points, spin-polarised): 75 s on 16 vCPUs (AMD EPYC).", "Together these used 2.5 vCPU-hours."]}}